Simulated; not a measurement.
{"formula": "Ga4Sb3As", "space_group": "I-42m", "property": "point defect", "of": {"defect": "interstitial Sb"}, "method": {"name": "HSE06 supercell at one k-point, with the atoms held where r²SCAN+rVV10 left them after a search in PBEsol, and corrected for its size", "program": "VASP 6.6.1, with our DFT code for the band gap and the permittivities, our DFT code for the step to the valence-band top, and pydefect 0.10.1 for the correction", "known_error": "This sort of defect wasn't checked systematically, but donors' levels deeper than 0.1 eV were 0.3 eV from measured ones on average, and anion vacancies' 0.5 eV. Any check of this hybrid's levels against measurement, here or in the notes, used r²SCAN's step from the supercell's highest filled level to the valence-band top. None was repeated with the hybrid's own step, which is used here. That step is calculated in our DFT code, and is taken to be the same in VASP."}, "notes": ["Charges from +1 to −3 were calculated, in a supercell of 48 atoms whose images lie 11.2 Å apart. There, at one mean-value k-point, away from Γ, VASP relaxed 45 defect structures with PBEsol, and then, with r²SCAN+rVV10, the best at each charge that the defect held. A relaxation stops, often at its first step in the second functional, once it is predicted to gain under 4 meV more in the first or 8 meV in the second, and that gain is counted. One that runs out of steps may have up to 50 meV left. The size correction (after Kumagai and Oba) uses a static permittivity of 14.6, from our DFT code's perturbation theory with r²SCAN. That functional gives this crystal a direct gap of only 0.52 eV, so the permittivity is a rough one, from a coarse k-mesh that avoids the points of high symmetry.", "Only its likeliest places were calculated, so a lower one may have been missed. Only the nearest neighbours are listed, so longer bonds may be left out.", "The remaining notes are on the crystal's structure and ground state.", "Without spin–orbit coupling, a narrow gap in r²SCAN+rVV10 of a compound of Sb, Te, Hg or Tl can be too wide as well as too narrow.", "With spin–orbit coupling a gap in r²SCAN+rVV10 is usually too narrow, so it needn't be nearer the real one than the gap without."], "values": {"host_band_gap_eV": 0.87, "stable_charges": [1, -1], "transition_levels": [{"charges": "+1/-1", "above_valence_band_eV": 0.54, "below_conduction_band_eV": 0.33}]}, "structure": {"cell": {"a": 5.991, "c": 11.97}, "sites": [["Ga", "8i", 0.2371, 0.2371, 0.3794], ["Sb", "2a", 0, 0, 0], ["Sb", "4d", 0, 0.5, 0.25], ["As", "2b", 0, 0, 0.5]], "relaxed_in": "r²SCAN+rVV10", "starting_structure": "a calculated one from the Open Quantum Materials Database"}, "ground_state": {"method": "r²SCAN+rVV10", "program": "our DFT code", "energy_above_hull_meV_per_atom": 15, "magnetic_order": "none"}, "notes_on_the_results": {"notes": ["VASP then ran HSE06 on six of the defect's structures and on the perfect cell, with the atoms held. Those are the states that were stable in r²SCAN or might become so, and the hybrid hasn't tested any other charge. The valence-band top is the perfect cell's highest level, moved by HSE06's own step from its k-point to the true top, and the gap of 0.9 eV is HSE06's by our DFT code. These values leave out spin–orbit coupling, which narrows the ground state's gap by 0.19 eV. The step from the perfect cell's highest filled level to the valence-band top is 0.24 eV, by two HSE06 runs in our DFT code on r²SCAN+rVV10's structures: the perfect supercell at its one k-point, and the crystal's own cell on a k-mesh. Having only one k-point shifts that level, usually downwards through the exact exchange, and counting the step from it cancels that error.", "As the Fermi level rises through the gap, the defect's charge goes from +1 to −1. (+1/−1) lies 0.54 eV above the valence-band top and 0.33 eV below the conduction-band bottom. It takes more than one electron at once (negative U), and there the charge 0 lies 0.33 eV higher by a hydrogen-like estimate.", "At a charge of −1, it has 4 Ga at 2.58 to 2.63 Å, and one As atom has moved 4.1 Å away from it. At a charge of +1, it has 4 Ga at 2.59 to 2.61 Å, and one As atom has moved 4.4 Å away from it.", "At charges of +1, −1 and −3, eleven of the structures began with this Sb exchanged with a nearby As. Low-lying results were relaxed at neighbouring charges too. The promising ones were relaxed with r²SCAN+rVV10 too, and were to count only where they lay over 0.05 eV below the best other structure. In VASP's runs with r²SCAN+rVV10, those led to a lower structure than the rest of the search did, by 0.43 eV at +1 and 0.47 eV at −1. At +1 and −1 the hybrid was run both on the best of those structures and on the best other one, and took the lower by its own energies. At +1 and −1 this Sb has taken the place of one As, and lies 0.12 to 0.16 Å from that site. So the defect is there really Sb on As's site, with an interstitial As 4.22 to 4.54 Å away. At +1 that As has 1 Ga at 2.35 Å and 2 Sb at 2.60 Å. No barrier between the forms was calculated, so a higher one may persist, with other levels. The distortions that might trap a carrier at −1 were sought only on the Sb and the atoms nearest it, which needn't include the displaced As. Once this Sb has the site of one As, and that atom lies about 5.1 Å away or more, the two are taken as separate defects, and aren't counted here. Those may together cost less."]}, "run_times": {"this_property": ["Our DFT code, r²SCAN single point, 2 runs (8 atoms): 8 s (75 k-points) and 8 s (200 k-points) on 4 vCPUs (Intel Xeon 6975P-C).", "Our DFT code, r²SCAN single point with band energies, 3 runs (8 atoms): from 7 s (147 k-points, bands at 3 k-points) to 19 s (147 k-points, bands at 70 k-points) on 4 vCPUs, summing to 34 s.", "Our DFT code, HSE06 single point with band energies (8 atoms, 75 k-points, bands at 1 k-point): 43 s on 16 vCPUs (AMD EPYC).", "Our DFT code, r²SCAN DFPT permittivity and Born charges with their ground state (8 atoms, 75 k-points): 12 min on 4 vCPUs (AMD EPYC).", "Our DFT code, r²SCAN DFPT Γ-point phonons with their ground state (8 atoms, 75 k-points): 5.8 min on 16 vCPUs (AMD EPYC).", "pydefect, finite-size charge corrections, 53 runs: 2 to 4 s each on 4 vCPUs, summing to 2.0 min.", "Our DFT code, HSE06 single point of the perfect supercell for the step to the valence-band top (48 atoms, 1 k-point): 10 s on 16 vCPUs (Intel Xeon).", "Our DFT code, HSE06 single point with band edges for the step to the valence-band top (8 atoms, 125 k-points): 8 s on 16 vCPUs (Intel Xeon).", "Its runs, timed or not, include those on the perfect crystal, and the semilocal search for the defect's structures."]}}